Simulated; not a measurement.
{"formula": "C16H6F10N2", "space_group": "P-1", "property": "electric field gradients and quadrupole couplings", "method": {"name": "r²SCAN+rVV10", "program": "dft", "known_error": "In our tests on 74 crystals, 83 quadrupole couplings of various elements lay typically 10% from the measured ones, and within 25% four times in five, though small ones can be far off."}, "notes": ["The gradients are for atoms at rest. Vzz is the tensor's principal value of largest size. A coupling is the size of eQVzz/h, for the isotope's tabulated quadrupole moment Q (Stone, IAEA, INDC(NDS)-0833, 2021). A site's number counts its element's sites in the structure's order.", "Our tests had no ²H, and no ¹⁴N in a molecule. Where water or a CH₃, NH₃ or NH₄ group turns, a measured coupling is an average, and can be far smaller.", "The remaining notes are on the crystal's structure and ground state.", "In a crystal of molecules, the gap in r²SCAN+rVV10 was typically 35 to 45% narrower than by G₀W₀ in our tests."], "caution": "Some of these results are doubtful; see the notes after them.", "structure": {"cell": {"a": 6.114, "b": 7.449, "c": 8.252, "alpha": 91.69, "beta": 107.78, "gamma": 98.97}, "sites": [["C", "2i", 0.0033, 0.4321, 0.0651], ["C", "2i", 0.1966, 0.8312, 0.8623], ["C", "2i", 0.2095, 0.4574, 0.2219], ["C", "2i", 0.2053, 0.7945, 0.6973], ["C", "2i", 0.2418, 0.015, 0.9227], ["C", "2i", 0.2524, 0.9332, 0.5977], ["C", "2i", 0.2827, 0.1545, 0.8234], ["C", "2i", 0.2894, 0.1137, 0.6603], ["H", "2i", 0.2154, 0.3345, 0.2896], ["H", "2i", 0.2025, 0.5701, 0.307], ["H", "2i", 0.3689, 0.4938, 0.1886], ["N", "2i", 0.1714, 0.6994, 0.9735], ["F", "2i", 0.1743, 0.6222, 0.6335], ["F", "2i", 0.2415, 0.0584, 0.0808], ["F", "2i", 0.2583, 0.8938, 0.4403], ["F", "2i", 0.3131, 0.3277, 0.8831], ["F", "2i", 0.3273, 0.2476, 0.5637]], "relaxed_in": "r²SCAN+rVV10", "starting_structure": "a measured one from the Crystallography Open Database"}, "values": {"sites": {"C1": {"Vzz_1e21_V_per_m2": 3.97, "asymmetry": 0.13}, "C2": {"Vzz_1e21_V_per_m2": -1.18, "asymmetry": 0.98}, "C3": {"Vzz_1e21_V_per_m2": 1.05, "asymmetry": 0.58}, "C4": {"Vzz_1e21_V_per_m2": 4.12, "asymmetry": 0.44}, "C5": {"Vzz_1e21_V_per_m2": 4.24, "asymmetry": 0.5}, "C6": {"Vzz_1e21_V_per_m2": 4.34, "asymmetry": 0.36}, "C7": {"Vzz_1e21_V_per_m2": 4.24, "asymmetry": 0.41}, "C8": {"Vzz_1e21_V_per_m2": 4.23, "asymmetry": 0.41}, "H1": {"Vzz_1e21_V_per_m2": 2.84, "asymmetry": 0.04, "isotope": "2H", "quadrupole_coupling_size_MHz": 0.196, "highest_NQR_line_MHz": 0.149}, "H2": {"Vzz_1e21_V_per_m2": 2.79, "asymmetry": 0.03, "isotope": "2H", "quadrupole_coupling_size_MHz": 0.193, "highest_NQR_line_MHz": 0.146}, "H3": {"Vzz_1e21_V_per_m2": 2.82, "asymmetry": 0.03, "isotope": "2H", "quadrupole_coupling_size_MHz": 0.195, "highest_NQR_line_MHz": 0.148}, "N": {"Vzz_1e21_V_per_m2": -8.87, "asymmetry": 0.06, "Vzz_axis": "at 54° to its shortest bond (to C)", "isotope": "14N", "quadrupole_coupling_size_MHz": 4.39, "highest_NQR_line_MHz": 3.36}, "F1": {"Vzz_1e21_V_per_m2": 28.7, "asymmetry": 0.13}, "F2": {"Vzz_1e21_V_per_m2": 28.6, "asymmetry": 0.15}, "F3": {"Vzz_1e21_V_per_m2": 29.1, "asymmetry": 0.11}, "F4": {"Vzz_1e21_V_per_m2": 29.1, "asymmetry": 0.11}, "F5": {"Vzz_1e21_V_per_m2": 29.0, "asymmetry": 0.13}}}, "ground_state": {"method": "r²SCAN+rVV10", "program": "dft", "energy_above_hull_meV_per_atom": 363, "magnetic_order": "none"}, "notes_on_the_results": {"notes": ["By Löwdin's projections, N's p orbital along the axis of Vzz holds 1.59 electrons, and the two across it 1.16 each on average. These counts move charge from anions to cations, so they compare only between sites with like neighbours, and to about 0.03 electron. In our tests such counts followed large changes of a gradient, but not always those of about 10%.", "Where the asymmetry is near 1, Vzz's sign and axis say little.", "The remaining notes are on the crystal's structure and ground state.", "Its volume ends 6% smaller than in the measured structure from which it began. The calculation leaves out thermal and zero-point expansion."]}, "run_times": {"this_property": ["r²SCAN+rVV10 single point with electric field gradients (34 atoms, 120 k-points): 18 s on 16 vCPUs (AMD EPYC).", "r²SCAN+rVV10 single point (34 atoms, 120 k-points): 25 s on 16 vCPUs (AMD EPYC).", "Together these used 11 vCPU-minutes."]}}